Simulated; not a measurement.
{"formula": "SnNbS2", "space_group": "P6_3/mmc", "property": "electron–phonon coupling and superconductivity", "method": {"name": "An attempt at harmonic phonons and their coupling to the electrons by linear response in PBEsol, with spin–orbit coupling, and then at the isotropic Eliashberg equations, with an assumed μ* of 0.13, the conventional value (arXiv:cond-mat/9604124), which we take at the phonons' root mean square energy", "program": "dft"}, "notes": ["The second relaxation has no spin–orbit coupling.", "It's in PBEsol since the DFT code's linear response in r²SCAN doesn't take spin–orbit coupling."], "caution": "Some of these results are doubtful; see the notes after them.", "structure": {"cell": {"a": 3.345, "c": 17.426}, "sites": [["Sn", "2a", 0, 0, 0], ["Nb", "2c", "1/3", "2/3", 0.25], ["S", "4e", 0, 0, 0.161]], "relaxed_in": "r²SCAN", "starting_structure": "a measured one from the Crystallography Open Database"}, "values": {"electron_phonon_coupling_lambda": null, "superconducting_temperature_K": null}, "ground_state": {"method": "r²SCAN", "program": "dft", "energy_above_hull_meV_per_atom": 0, "magnetic_order": "none"}, "notes_on_the_results": {"notes": ["No value is given. Its Fermi surface has features that are too fine for the mesh. There were 2 runs, in which the phonons' mesh, the k-points and the Fermi surface's mesh stood for supercells of the following widths. At 13, 40 and 79 Å, the Fermi surface wasn't well resolved, and λ was 0.42. At 13, 40 and 106 Å, the Fermi surface wasn't well resolved, and λ was 0.37. No larger mesh was tried, by our limits on a calculation's memory and time.", "The run's numbers follow all the same. They may be far off.", "The DFT code relaxed the crystal again in PBEsol, where its volume is 3.0% smaller. Linear response gave its harmonic phonons and their coupling to the electrons, with spin–orbit coupling, on a mesh that stands for a supercell 13 Å wide. The electrons' smearing of 0.4 eV, with which the phonons were calculated, can hide a weak charge-density wave. For the sums over the Fermi surface, the phonons and their coupling were interpolated onto a much denser mesh.", "Coupling: λ = 0.37, with 0.23 states per eV per atom at PBEsol's Fermi level. The density of states is averaged over much less than 0.1 eV, and a mean over that range differs from it. The phonons that couple have a logarithmic mean of 11.0 meV and a root mean square of 18.3 meV, so λ⟨ω²⟩ = 124 meV². That product goes inversely as the mass of the atoms that move, so it weighs light atoms most, and compares the strength of scattering only between crystals of like masses. The highest phonon is 53.1 meV.", "Phonons under 10.4 meV give half of λ. By wavevector, the 42% of the zone that couples most strongly gives half. The three lowest of the 24 branches give 40%. By the atoms that move, Sn gives 0.26, Nb gives 0.05 and S gives 0.06.", "Transition: the isotropic Eliashberg equations give none down to 0.1 K with an assumed repulsion of μ* = 0.13, and 0.27 K with 0.10. The anisotropic equations, which let the gap vary over the Fermi surface as it can in a clean crystal, and follow the density of states away from the Fermi level, give 0.64 K. So large a difference may rest on the coupling between a few states, which the mesh may not resolve.", "The coupling makes the electrons 1 + λ = 1.37 times as heavy, and with that their heat capacity over the temperature is γ = 3.02 mJ/(mol K²) per formula unit. The bands alone give a plasma energy of E = 4.1 eV and a Fermi speed of v = 0.75 × 10⁶ m/s, in the mean over directions. With no isotropic transition, no gap, penetration depth or coherence length is given.", "With an eighth of the points on the mesh for the Fermi surface, λ comes out 30% higher. The density of states on the mesh for the Fermi surface is 7% below the converged one, so λ is probably about as much too low. The figure that is given for the states at the Fermi level is the converged one, and not the mesh's. These numbers are from the run at 13, 40 and 106 Å. At q = (0, 0, 0.5) and q = (0.5, 0, 0.5) in the reciprocal axes of the cell that is given, where a distortion would double the primitive cell, the phonons are merely interpolated, so an instability there could be missed."], "on_the_method": {"known_error": "In our tests on 11 heavy superconductors it gave 0.4 to 3.4 times the measured transition temperatures, and typically 0.8 times. Those runs had passed the checks that this one failed."}}, "run_times": {"this_property": ["PBEsol single point, 2 runs (8 atoms): 5 s (98 k-points) and 12 s (675 k-points) on 4 vCPUs (AMD EPYC).", "PBEsol relaxation (8 atoms, 363 k-points, 6 steps): 12 s on 4 vCPUs (AMD EPYC).", "PBEsol+SOC DFPT electron–phonon coupling with its ground state, Boltzmann resistivity and Eliashberg equations, 2 runs (8 atoms, 432 k-points, 16-point q-mesh): 89 min (8,192-point fine k- and q-mesh) and 91 min (3,456-point fine k- and q-mesh) on 60 vCPUs (AMD EPYC).", "Together these used 180 vCPU-hours.", "Of these, the runs added for the Boltzmann equation for a metal (methods run: PBEsol, PBEsol+SOC DFPT) used 91 vCPU-hours.", "Of these, the runs added for Eliashberg theory (methods run: PBEsol+SOC DFPT) used 89 vCPU-hours.", "A calculation may also rest on runs that weren't added for it."]}}